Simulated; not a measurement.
{"formula": "Pb3Bi(PO4)3", "space_group": "Cc", "property": "relaxed structure and ground state", "method": {"name": "r²SCAN", "program": "VASP 6.6.1", "in_general": "The crystal is relaxed with density functional theory in VASP, a plane-wave PAW code, using r²SCAN, a meta-GGA functional, with spin. DFT starts from a learned potential's guess (PET-MAD or PET-OMat) where that lies near the starting structure, and from the starting structure too where the guess goes far. A few collinear magnetic orders are tried wherever a moment survives, and the relaxation keeps the starting symmetry unless such an order lowers it. All this is at 0 K, for perfectly ordered crystals, without zero-point energy, spin–orbit coupling, a Hubbard U or long-range dispersion forces. VASP gives the energies, forces and stresses, and our own optimiser moves the atoms and the cell, with the stress corrected for the finite cutoff.", "caveats": ["Spin–orbit coupling, which is left out, may narrow this gap. In our tests on 266 insulators with bismuth, pooled over methods from PBE and r²SCAN to hybrids and G₀W₀, it took 0.45 eV off the gap in the median, and up to 1.7.", "The real crystal is cubic, with Pb and Bi mixed on one site. This is an ordered model of it."]}, "values": {"volume_Å3_per_atom": 14.86, "density_g_per_cm3": 6.56, "formation_energy_eV_per_atom": -2.078, "cohesive_energy_eV_per_atom": 4.95, "band_gap_eV": 4.27, "least_direct_gap_eV": 4.31, "magnetic_order": "none"}, "structure": {"cell": {"a": 10.425, "b": 14.717, "c": 9.014, "beta": 125.26}, "sites": [["Pb", "4a", 0, 0.0045, 0], ["Pb", "4a", 0.0802, 0.4294, 0.8607], ["Pb", "4a", 0.1087, 0.2523, 0.2069], ["Bi", "4a", 0.3316, 0.1684, 0.8555], ["P", "4a", 0.2501, 0.3702, 0.6081], ["P", "4a", 0.3134, 0.0618, 0.4833], ["P", "4a", 0.4453, 0.3099, 0.226], ["O", "4a", 0.0451, 0.1259, 0.6939], ["O", "4a", 0.0793, 0.3444, 0.4477], ["O", "4a", 0.1565, 0.0765, 0.2998], ["O", "4a", 0.2543, 0.4041, 0.7715], ["O", "4a", 0.2698, 0.3339, 0.1004], ["O", "4a", 0.2888, 0.0727, 0.6371], ["O", "4a", 0.3048, 0.4452, 0.5385], ["O", "4a", 0.3519, 0.2837, 0.6609], ["O", "4a", 0.3734, 0.0371, 0.0009], ["O", "4a", 0.439, 0.1274, 0.5105], ["O", "4a", 0.4681, 0.2114, 0.1845], ["O", "4a", 0.5009, 0.3198, 0.4246]], "relaxed_in": "r²SCAN", "starting_structure": "a calculated one from the Materials Project", "before_relaxation": {"space_group": "Cc", "cell": {"a": 10.587, "b": 14.959, "c": 9.133, "beta": 125.32}, "sites": [["Pb", "4a", 0, 0.0028, 0], ["Pb", "4a", 0.0849, 0.427, 0.8633], ["Pb", "4a", 0.1113, 0.2498, 0.2033], ["Bi", "4a", 0.339, 0.1659, 0.8565], ["P", "4a", 0.2539, 0.3718, 0.611], ["P", "4a", 0.3186, 0.0629, 0.4808], ["P", "4a", 0.4476, 0.31, 0.2259], ["O", "4a", 0.0512, 0.1249, 0.7032], ["O", "4a", 0.0855, 0.3457, 0.4472], ["O", "4a", 0.168, 0.0782, 0.293], ["O", "4a", 0.2547, 0.4061, 0.771], ["O", "4a", 0.2728, 0.3321, 0.095], ["O", "4a", 0.2838, 0.076, 0.6251], ["O", "4a", 0.3099, 0.4476, 0.5456], ["O", "4a", 0.3568, 0.2863, 0.668], ["O", "4a", 0.3775, 0.0361, 0.0036], ["O", "4a", 0.448, 0.1262, 0.515], ["O", "4a", 0.4724, 0.2127, 0.1838], ["O", "4a", 0.4931, 0.3193, 0.42]]}}, "notes_on_the_results": {"notes": ["Relaxed Pb₃Bi(PO₄)₃: space group Cc, 38 atoms in the primitive cell, 14.86 Å³ per atom, 6.56 g/cm³", "Neighbours: Pb1, Pb2 and Pb3 have 6 O at 2.36 to 2.75 Å [more O from 3.28 Å]. Bi has 6 O (3 at 2.22 to 2.25 and 3 at 2.52 to 2.54 Å). P1, P2 and P3 have 4 O at 1.53 to 1.56 Å. O1, O8 and O11 have 1 P at 1.55 Å, 1 Pb at 2.45 to 2.52 Å and 1 Bi at 2.52 to 2.54 Å. O2, O6 and O9 have 1 P at 1.56 Å, 1 Bi at 2.22 to 2.25 Å (P–O–Bi 143 to 146°) and 1 Pb at 2.71 to 2.75 Å. O3, O4 and O10 have 1 P at 1.53 Å and 2 Pb at 2.40 to 2.68 Å. O5, O7 and O12 have 1 P at 1.53 to 1.54 Å and 2 Pb (1 at 2.36 to 2.37 and 1 at 2.65 to 2.68 Å). The shortest Pb–Pb distance is 3.94 Å and Pb–Bi 3.99 Å.", "Formation energy: −2.078 eV per atom, from fcc Pb (space group Fm-3m), rhombohedral Bi (space group R-3m), black P (space group Cmce; measured enthalpies usually start from red P or else from white P, which lies higher) and O₂ molecules.", "Magnetism: no moments survive from a start with parallel spins.", "Band gap (r²SCAN): 4.27 eV, indirect, from the zone-boundary point k = (1, 0, −0.5) to a point near k = (0.05, 0.56, 0.22). At their nearest, the two edges' k-points lie 0.29 Å⁻¹ apart. The least direct gap is 4.31 eV, at a point near k = (0.92, 0, −0.52). Spin–orbit coupling, which is left out, may narrow this gap. In our tests on 266 insulators with bismuth, pooled over methods from PBE and r²SCAN to hybrids and G₀W₀, it took 0.45 eV off the gap in the median, and up to 1.7. Here k is in the reciprocal axes of the conventional cell."]}, "run_times": {"this_calculation": ["The learned potential PET-MAD, first guess at the structure, which DFT may not use (38 atoms): 12 s on 4 vCPUs (Intel Xeon).", "VASP, r²SCAN single point (38 atoms, 2×2×2 k-mesh, spin-polarised, light settings): 21 min on 4 vCPUs (Intel Xeon).", "VASP, r²SCAN single point (38 atoms, 36 k-points): 7.4 min on 16 vCPUs (AMD EPYC).", "The learned potential PET-OMat, finite-difference Hessian to precondition DFT's relaxation (38 atoms): 15 s on 4 vCPUs (Intel Xeon).", "VASP, r²SCAN relaxation (38 atoms, 2×2×2 k-mesh, 3 steps): 11 min on 16 vCPUs (AMD EPYC).", "VASP, r²SCAN single point with band energies (38 atoms, 3×3×3 k-mesh, bands at 85 k-points): 31 min on 16 vCPUs (AMD EPYC).", "Together these used 15 vCPU-hours."]}}